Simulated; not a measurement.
{"title": "Surface group's replacement, on hydroxylated bixbyite In₂O₃(111), with 3.4 bridging OH per nm²: NH₃ replaces a surface OH with NH₂, releasing H₂O", "sort": "surface group's replacement", "process": "Steps of this sort occur in a surface's treatment before or during atomic layer deposition. These molecules and this surface are one of many combinations that were calculated for comparison, and need not be a working process.", "equation": "OH* + NH₃ → NH₂* + H₂O", "notation": "A star marks what is bound to the surface.", "surface": "hydroxylated bixbyite In₂O₃(111), with 3.4 bridging OH per nm²", "molecules": ["NH₃, ammonia", "H₂O, water"], "series": [{"series": "on several surfaces: NH₃ replaces a surface OH with NH₂, releasing H₂O", "what_changes": "the surface", "here": "hydroxylated bixbyite In₂O₃(111), with 3.4 bridging OH per nm²"}, {"series": "on hydroxylated bixbyite In₂O₃(111), with 3.4 bridging OH per nm²: HY replaces a surface OH with Y, releasing H₂O", "what_changes": "the molecule HY", "here": "NH₃"}], "method": {"slab": "The slab was cut from the bulk crystal, with 3 trilayers, of which the lowest is held. Water was split on it, at places that were sought with the learned potential PET-MAD and ranked in r²SCAN+rVV10. Its back has the same ending, which is held too. The cell has r²SCAN+rVV10's own lattice constants. For this record DFT relaxed all but the 49 held atoms of the slab's 138 (In₄₈H₁₂O₇₈), in a periodic cell of 14.32 by 14.32 Å at 120° (1.78 nm²) that is 25 Å high.", "dft": "Plane-wave PAW DFT in our DFT code, with a cutoff of 540 eV (around which the plane waves fade out), the Γ point alone, Gaussian smearing of 0.01 eV and a dipole correction. Each gas is one molecule in a box, at the same cutoff. Structures were converged on r²SCAN+rVV10's own forces, to 0.03 eV/Å unless a doubt says otherwise, by our optimiser, in which a learned potential only chooses the next point. Each energy is then a single point with a search for lower electronic states, magnetic ones included. The values in HSE06-D3(BJ), rev-vdW-DF2, RPBE and ωB97M-V are such single points on r²SCAN+rVV10's structures, and not those methods' own minima or saddles. RPBE has no dispersion term, so can put a state that dispersion binds, as it does a large adsorbed molecule, far too high.", "search": "Paths were searched with the potential PET-MAD (PET-MAD-S 1.6, learned from r²SCAN without spin), with D3(BJ) added. From 4 choices of reacting atoms it relaxed 236 poses with the bonds half made, tried to climb from 31 of them to saddles, and drove the bonds from 20 other starts, and found 6 paths, repeats included. The choices were of these sorts: in place of an OH bonded to two In, with the molecule's hydrogen going straight to the OH; in place of an OH bonded to two In, with the molecule's proton passed on by an OH bonded to three In. A second learned potential made 138 further searches for saddles and relaxed 200 poses of the adsorbed gas. The path that is given began as the second potential's proposal. 5 of the lowest paths were then tried in DFT. The record gives one that runs downhill from the gas if there is one, and otherwise the lowest, preferring those without side reactions. Each saddle has a negative curvature in DFT, and was followed down on both sides. A lower path, or another reaction altogether, may exist. Any barrier between the gas and the path's start wasn't searched for in DFT.", "zero_point_terms": "They are harmonic, from the vibrations of 18 atoms at and around the reacting bonds, with all the others held. Each is for r²SCAN+rVV10's own states, and needn't suit a method whose value is between others.", "warnings": "The optimiser's points go through the program's interface for dynamics, which can warn of a trajectory's energy whenever the search jumps to an unrelated structure. A real change of electronic state at a given structure shows against its single point, and is then listed as a doubt."}, "known_errors": ["This sort of step hasn't been checked against measurements. Where 17 of our saddles' energies from the gas were set against experiments, mostly for small molecules on silicon and metals, r²SCAN+rVV10 was off by 0.38 eV on average (70% of their mean size), and too low in 16. On the same structures the error was 0.30 eV (55%) in rev-vdW-DF2, 0.28 eV (51%) in RPBE.", "In 97 random steps of this kind, searched with one potential, a second search with twice the tries found a path more than 0.1 eV lower, or one with no barrier, in 16, where barriers averaged 0.9 eV. Three slower ones hadn't ended, and neither search can find a mechanism that wasn't among its routes.", "On our structures, mostly of non-metals, VASP's single points repeated 133 of r²SCAN+rVV10's barriers to 0.008 eV on average (1% of their mean size), and 159 reaction energies to 0.012 eV (1%). A finer k-mesh moved such values by under 0.01 eV on average (under 1%), and by 0.17 eV at most.", "Energies are electronic ones, extrapolated to no smearing, with no zero-point, thermal or entropy terms and no spin–orbit coupling. They hold for this slab and coverage, and the slab's size wasn't varied for this case."], "doubts": ["Some of these results are doubtful; see the notes after them."], "reacting_bonds": {"site_and_mechanism": "in place of an OH bonded to two In, with the molecule's hydrogen going straight to the OH", "bonds_to_form": ["H140–O130", "In109–N139"], "bonds_to_break": ["N139–H140"], "bonds_free_to_break_or_stay": ["In109–O130", "In115–O130"]}, "outcome": "One saddle was found on the path. The path's largest rise is from the adsorbed complex to the products apart.", "values": [{"quantity": "barrier", "definition": "The energy of the saddle less that of the adsorbed complex. The path itself starts 0.12 eV above the latter, and no barrier between those two was calculated.", "eV": {"r²SCAN+rVV10": 1.03, "HSE06-D3(BJ)": 0.97, "rev-vdW-DF2": 0.99, "RPBE": 0.98, "ωB97M-V": 1.03}, "agreement": "The slab's 4 methods with dispersion span 0.06 eV, or 6% of r²SCAN+rVV10's value.", "zero_point_term_to_add_eV": {"r²SCAN+rVV10": -0.04}}, {"quantity": "saddle's energy from the gas", "definition": "The energy of the saddle less that of the reactants apart. It's negative where the saddle lies below the gas's level.", "eV": {"r²SCAN+rVV10": -0.09, "HSE06-D3(BJ)": -0.13, "rev-vdW-DF2": 0.0, "RPBE": 0.47, "ωB97M-V": -0.04}, "agreement": "The slab's 4 methods with dispersion span 0.13 eV. RPBE, without dispersion, has the opposite sign to r²SCAN+rVV10.", "zero_point_term_to_add_eV": {"r²SCAN+rVV10": 0.08}}, {"quantity": "reverse barrier", "definition": "The energy of the saddle less that of the path's end.", "eV": {"r²SCAN+rVV10": 0.4, "HSE06-D3(BJ)": 0.41, "rev-vdW-DF2": 0.49, "RPBE": 0.56, "ωB97M-V": 0.41}, "agreement": "The slab's 4 methods with dispersion span 0.09 eV, or 22% of r²SCAN+rVV10's value.", "zero_point_term_to_add_eV": {"r²SCAN+rVV10": 0.01}}, {"quantity": "largest rise", "definition": "Each method's own largest rise from one state to a later one, between the reactants and the products, among the states that it calculated. In r²SCAN+rVV10 it's from the adsorbed complex to the products apart.", "eV": {"r²SCAN+rVV10": 1.43, "HSE06-D3(BJ)": 1.32, "rev-vdW-DF2": 1.25, "RPBE": 0.98, "ωB97M-V": 1.36}, "agreement": "The slab's 4 methods with dispersion span 0.18 eV, or 13% of r²SCAN+rVV10's value.", "zero_point_term_to_add_eV": {"r²SCAN+rVV10": -0.13}}, {"quantity": "adsorption energy", "definition": "The energy of the adsorbed complex less that of the reactants apart. It's negative where the gas binds, before it reacts. Only places near the reacting sites were searched.", "eV": {"r²SCAN+rVV10": -1.12, "HSE06-D3(BJ)": -1.1, "rev-vdW-DF2": -0.99, "RPBE": -0.51, "ωB97M-V": -1.07}, "agreement": "The slab's 4 methods with dispersion agree on the sign, and span 0.13 eV, or 12% of r²SCAN+rVV10's value. RPBE, without dispersion, has the same sign as r²SCAN+rVV10.", "zero_point_term_to_add_eV": {"r²SCAN+rVV10": 0.12}}, {"quantity": "reaction energy", "definition": "The energy of the products apart less that of the reactants apart. It's negative where the step releases energy. The surface after was relaxed from this path's end, and may not be in its lowest form.", "eV": {"r²SCAN+rVV10": 0.31, "HSE06-D3(BJ)": 0.22, "rev-vdW-DF2": 0.26, "RPBE": 0.31, "ωB97M-V": 0.29}, "agreement": "The slab's 4 methods with dispersion agree on the sign, and span 0.09 eV, or 29% of r²SCAN+rVV10's value. RPBE, without dispersion, has the same sign as r²SCAN+rVV10.", "zero_point_term_to_add_eV": {"r²SCAN+rVV10": -0.01}}, {"quantity": "reaction energy before anything leaves", "definition": "The energy of the path's end less that of the reactants apart.", "eV": {"r²SCAN+rVV10": -0.49, "HSE06-D3(BJ)": -0.54, "rev-vdW-DF2": -0.48, "RPBE": -0.09, "ωB97M-V": -0.45}, "agreement": "The slab's 4 methods with dispersion agree on the sign, and span 0.09 eV, or 18% of r²SCAN+rVV10's value. RPBE, without dispersion, has the same sign as r²SCAN+rVV10.", "zero_point_term_to_add_eV": {"r²SCAN+rVV10": 0.08}}, {"quantity": "desorption energy of what leaves", "definition": "The energy of the products apart less that of the path's end. It includes the surface's relaxation afterwards, and no barrier to it was searched for.", "eV": {"r²SCAN+rVV10": 0.81, "HSE06-D3(BJ)": 0.76, "rev-vdW-DF2": 0.74, "RPBE": 0.4, "ωB97M-V": 0.74}, "agreement": "The slab's 4 methods with dispersion agree on the sign, and span 0.07 eV, or 9% of r²SCAN+rVV10's value. RPBE, without dispersion, has the same sign as r²SCAN+rVV10.", "zero_point_term_to_add_eV": {"r²SCAN+rVV10": -0.09}}], "rate_constants": {"about": "log₁₀ of rates in s⁻¹ over one saddle at one site, by harmonic transition-state theory. Each takes its method's energies, and r²SCAN+rVV10's quantum vibrations of the atoms that the zero-point terms cover, with those under 50 cm⁻¹ raised to that. The spread is that of the methods with dispersion. It isn't the whole error, since tunnelling, other paths, anharmonic motion and the other atoms' entropy are left out. None is given where a barrier is too low for the theory, or from a molecule that the method binds by under 3kT. They haven't been checked against measurements, and aren't rates of growth or etching.", "tables": [{"of": "From the gas over the saddle. It's for a free site and an ideal gas at 1 Torr, and holds while adsorbed molecules mostly desorb again. None is given where they would mostly fill the site. The products lie above this saddle, so the whole step can be far slower.", "rates": [{"celsius": 200, "log10_per_second": {"r²SCAN+rVV10": null, "HSE06-D3(BJ)": 2.6, "rev-vdW-DF2": 1.2, "RPBE": -3.7, "ωB97M-V": 1.6}}, {"celsius": 300, "log10_per_second": {"r²SCAN+rVV10": 2.2, "HSE06-D3(BJ)": 2.5, "rev-vdW-DF2": 1.3, "RPBE": -2.7, "ωB97M-V": 1.7}, "spread_in_decades": 1.2}, {"celsius": 400, "log10_per_second": {"r²SCAN+rVV10": 2.2, "HSE06-D3(BJ)": 2.4, "rev-vdW-DF2": 1.4, "RPBE": -2.0, "ωB97M-V": 1.7}, "spread_in_decades": 1.0}]}, {"of": "From the adsorbed complex over the saddle. The molecule can desorb instead, so this doesn't rank gases by how readily they react. The products lie above this saddle, so the whole step can be far slower.", "rates": [{"celsius": 100, "log10_per_second": {"r²SCAN+rVV10": -0.7, "HSE06-D3(BJ)": 0.1, "rev-vdW-DF2": -0.2, "RPBE": 0.0, "ωB97M-V": -0.8}, "spread_in_decades": 0.9}, {"celsius": 200, "log10_per_second": {"r²SCAN+rVV10": 2.2, "HSE06-D3(BJ)": 2.8, "rev-vdW-DF2": 2.6, "RPBE": 2.7, "ωB97M-V": 2.1}, "spread_in_decades": 0.7}, {"celsius": 300, "log10_per_second": {"r²SCAN+rVV10": 4.0, "HSE06-D3(BJ)": 4.5, "rev-vdW-DF2": 4.3, "RPBE": 4.4, "ωB97M-V": 4.0}, "spread_in_decades": 0.5}, {"celsius": 400, "log10_per_second": {"r²SCAN+rVV10": 5.3, "HSE06-D3(BJ)": 5.7, "rev-vdW-DF2": 5.6, "RPBE": 5.7, "ωB97M-V": 5.3}, "spread_in_decades": 0.4}]}, {"of": "Backwards from the path's end over the saddle. The molecule can desorb instead, so this doesn't rank gases by how readily they react.", "rates": [{"celsius": 100, "log10_per_second": {"r²SCAN+rVV10": 6.7, "HSE06-D3(BJ)": 6.6, "rev-vdW-DF2": 5.6, "RPBE": 4.6, "ωB97M-V": 6.6}, "spread_in_decades": 1.1}, {"celsius": 200, "log10_per_second": {"r²SCAN+rVV10": 7.9, "HSE06-D3(BJ)": 7.7, "rev-vdW-DF2": 7.0, "RPBE": 6.2, "ωB97M-V": 7.7}, "spread_in_decades": 0.9}, {"celsius": 300, "log10_per_second": {"r²SCAN+rVV10": 8.6, "HSE06-D3(BJ)": 8.5, "rev-vdW-DF2": 7.9, "RPBE": 7.2, "ωB97M-V": 8.5}, "spread_in_decades": 0.7}, {"celsius": 400, "log10_per_second": {"r²SCAN+rVV10": 9.1, "HSE06-D3(BJ)": 9.0, "rev-vdW-DF2": 8.5, "RPBE": 7.9, "ωB97M-V": 9.1}, "spread_in_decades": 0.6}]}]}, "notes": ["A separate search over sites and conformers found no product of this equation alone that lies more than 0.05 eV below this path's."], "states": {"about": "All of these are r²SCAN+rVV10's, unless a key names another method. An atom's number is its place in the cell, and a bonded neighbour is any atom within about 1.3 times the sum of the covalent radii, which at a saddle can be a mere contact. Energies count from the surface before the step, with any arriving gas far away. An imaginary wavenumber is from DFT's curvature along a direction that the optimiser's model gave, so its size is a lower limit. Stiff vibrations are the harmonic ones above 1300 cm⁻¹, of the atoms around the reacting bonds alone. A slab's gap and edges are those of the whole thin slab at its k-points, surface states and underside included, so they aren't the material's own. Where a molecule has no bound empty level, its LUMO is a state of its box. The dipole is the whole cell's, and is positive where its positive end is on top.", "in_order": [{"state": "the surface before the step", "is": "a minimum", "lengths_Å": {"In109–O130": 2.29, "In115–O130": 2.25}, "stiff_vibrations_per_cm": [3814, 3832], "bonded_neighbours_Å": {"In109": "O118 2.16, O95 2.17, O122 2.21, O84 2.24, O99 2.27, O130 2.29", "In115": "O95 2.09, O96 2.15, O124 2.17, O130 2.25, O92 2.28, O128 2.31", "O130": "H138 0.96, In115 2.25, In109 2.29"}, "bader_charges_e": {"In109": 1.97, "In115": 1.97, "O130": -1.25}, "gap_eV": {"r²SCAN+rVV10": 1.77, "HSE06-D3(BJ)": 2.74}, "band_edges_from_the_vacuum_eV": {"r²SCAN+rVV10": {"highest_filled": -5.76, "lowest_empty": -4.0}, "HSE06-D3(BJ)": {"highest_filled": -6.43, "lowest_empty": -3.69}}, "dipole_e_Å": 0.02}, {"state": "the arriving gas", "is": "a molecule of NH₃", "lengths_Å": {"N139–H140": 1.01}, "stiff_vibrations_per_cm": [1670, 1671, 3475, 3592, 3594], "bonded_neighbours_Å": {"N139": "H142 1.01, H140 1.01, H141 1.01", "H140": "N139 1.01"}, "bader_charges_e": {"N139": -1.05, "H140": 0.35}, "homo_lumo_gap_eV": {"r²SCAN+rVV10": 6.23, "HSE06-D3(BJ)": 6.76}}, {"state": "the adsorbed complex", "is": "a minimum off the path, the lowest that was found with the gas whole, which may lie at another site", "energy_eV": -1.12, "lengths_Å": {"N139–H140": 1.03, "N139–In104": 2.29, "H140–O130": 1.81}, "stiff_vibrations_per_cm": [1628, 1676, 3141, 3517, 3598, 3797, 3815], "bonded_neighbours_Å": {"In104": "O99 2.13, O119 2.14, O101 2.20, O80 2.24, O96 2.25, N139 2.29", "O130": "H138 0.96, In115 2.30, In109 2.37", "N139": "H142 1.01, H141 1.01, H140 1.03, In104 2.29", "H140": "N139 1.03"}, "bader_charges_e": {"In104": 1.93, "O130": -1.25, "N139": -1.17, "H140": 0.48, "sum over the atoms from the gas": 0.1}, "gap_eV": {"r²SCAN+rVV10": 1.78, "HSE06-D3(BJ)": 2.75}, "dipole_e_Å": 0.26, "other_bonds_since_the_reactants": "In104–N139 formed"}, {"state": "the path's start", "is": "a minimum", "energy_eV": -1.0, "lengths_Å": {"H140–O130": 1.77, "In109–N139": 2.27, "N139–H140": 1.04, "In109–O130": 4.05, "In115–O130": 2.11}}, {"state": "the saddle", "is": "a saddle", "energy_eV": -0.09, "lengths_Å": {"H140–O130": 0.98, "In109–N139": 2.2, "N139–H140": 1.92, "In109–O130": 4.73, "In115–O130": 2.59}, "angles_deg": {"N139–H140–O130": 155, "In109–O130–H140": 33, "In115–O130–H140": 79, "H140–N139–In109": 146, "O130–In109–N139": 23}, "imaginary_wavenumber_per_cm": 129, "stiff_vibrations_per_cm": [1542, 1683, 3364, 3391, 3415, 3500, 3760], "bonded_neighbours_Å": {"In109": "O118 2.16, O95 2.21, O122 2.23, O84 2.24, O99 2.33, N139 2.20", "In115": "O95 2.08, O96 2.15, O124 2.22, O92 2.23, O128 2.32, O130 2.59", "O130": "H140 0.98, H138 0.98, In115 2.59", "N139": "H142 1.02, H141 1.02, In109 2.20", "H140": "O130 0.98"}, "bader_charges_e": {"In109": 1.92, "In115": 1.95, "O130": -1.25, "N139": -1.25, "H140": 0.6}, "gap_eV": {"r²SCAN+rVV10": 1.75, "HSE06-D3(BJ)": 2.68}, "dipole_e_Å": -0.16}, {"state": "the path's end", "is": "a minimum", "energy_eV": -0.49, "lengths_Å": {"H140–O130": 0.96, "In109–N139": 2.31, "N139–H140": 4.62, "In109–O130": 6.02, "In115–O130": 3.54}, "stiff_vibrations_per_cm": [1557, 1663, 3007, 3445, 3525, 3797, 3856], "bonded_neighbours_Å": {"In109": "O118 2.16, O95 2.20, O122 2.21, O84 2.25, O99 2.30, N139 2.31", "In115": "O95 2.09, O96 2.16, O124 2.22, O92 2.28, O128 2.30, N139 2.29", "O130": "H140 0.96, H138 1.00", "N139": "H142 1.02, H141 1.02, In115 2.29, In109 2.31", "H140": "O130 0.96"}, "bader_charges_e": {"In109": 1.93, "In115": 1.93, "O130": -1.23, "N139": -1.24, "H140": 0.57}, "gap_eV": {"r²SCAN+rVV10": 1.78, "HSE06-D3(BJ)": 2.75}, "dipole_e_Å": 0.03, "other_bonds_since_the_reactants": "In115–N139 formed"}, {"state": "the surface after the step", "is": "a minimum", "lengths_Å": {"In109–N139": 2.31}, "stiff_vibrations_per_cm": [1556, 3444, 3526, 3810], "bonded_neighbours_Å": {"In109": "O118 2.16, O95 2.18, O122 2.22, O84 2.26, O99 2.30, N139 2.31", "In115": "O95 2.09, O96 2.17, O124 2.18, O92 2.29, O128 2.33, N139 2.29", "N139": "H142 1.02, H141 1.02, In115 2.29, In109 2.31"}, "bader_charges_e": {"In109": 1.93, "In115": 1.93, "N139": -1.24}, "gap_eV": {"r²SCAN+rVV10": 1.76, "HSE06-D3(BJ)": 2.73}, "band_edges_from_the_vacuum_eV": {"r²SCAN+rVV10": {"highest_filled": -5.72, "lowest_empty": -3.96}, "HSE06-D3(BJ)": {"highest_filled": -6.39, "lowest_empty": -3.66}}, "dipole_e_Å": 0.05, "other_bonds_since_the_reactants": "In115–N139 formed"}, {"state": "the leaving gas", "is": "a molecule of H₂O", "lengths_Å": {"H140–O130": 0.96}, "stiff_vibrations_per_cm": [1642, 3810, 3913], "bonded_neighbours_Å": {"O130": "H140 0.96, H138 0.96", "H140": "O130 0.96"}, "bader_charges_e": {"O130": -1.13, "H140": 0.57}, "homo_lumo_gap_eV": {"r²SCAN+rVV10": 7.22, "HSE06-D3(BJ)": 7.97}}]}, "structures": {"about": "Positions in Å of the reacting groups and the atoms that hold them, with the vacuum along +z. The slab is periodic in its plane, so two bonded atoms may be printed a cell apart. The minima and saddles are r²SCAN+rVV10's.", "the path's start": "O84 6.86 0.05 12.15; O92 12.69 0.96 13.30; O95 9.07 0.77 13.63; O96 10.75 -1.72 13.50; O99 7.52 -2.19 13.88; In109 7.16 0.06 14.32; In115 10.95 0.23 14.39; O118 5.28 -0.82 14.78; O122 7.01 2.20 14.90; O124 10.90 2.37 14.93; O128 12.88 -1.14 15.36; O130 10.60 -0.20 16.43; H138 10.72 0.66 16.85; N139 7.81 -0.31 16.46; H140 8.85 -0.35 16.57; H141 7.46 0.49 16.98; H142 7.38 -1.14 16.83", "the saddle": "O84 6.89 0.06 12.17; O92 12.65 0.96 13.31; O95 9.16 0.84 13.53; O96 10.73 -1.74 13.53; O99 7.53 -2.23 13.83; In109 7.29 0.01 14.37; In115 10.91 0.19 14.46; O118 5.34 -0.81 14.77; O122 7.04 2.17 14.88; O124 10.90 2.33 15.04; O128 12.69 -1.01 15.32; O130 11.18 0.57 17.00; H138 11.09 1.48 16.64; N139 8.65 -0.33 16.07; H140 10.27 0.21 16.95; H141 8.29 0.29 16.79; H142 8.49 -1.26 16.45", "the path's end": "O84 6.89 0.05 12.16; O92 12.60 0.94 13.30; O95 9.15 0.89 13.47; O96 10.75 -1.76 13.50; O99 7.55 -2.21 13.85; In109 7.34 0.02 14.36; In115 10.82 0.15 14.50; O118 5.37 -0.79 14.77; O122 7.06 2.15 14.90; O124 10.90 2.29 15.10; O128 12.62 -0.94 15.40; O130 12.32 1.77 17.26; H138 11.67 2.07 16.56; N139 9.05 -0.33 15.87; H140 12.16 2.34 18.02; H141 8.99 0.35 16.63; H142 9.04 -1.23 16.34"}, "notes_on_the_results": {"doubts": ["In the adsorbed complex, from which the barrier counts, the gas is bonded to In104 and not to the reacting site. It binds there by 1.12 eV in r²SCAN+rVV10, so much of that value may be its release, and not the reaction's own barrier."]}, "run_times": ["search for the step's paths with the learned potential PET-MAD and D3(BJ) (142 atoms): 7,146 s on 16 vCPUs (Intel Xeon).", "first guesses at the step's saddles with the learned potential PET-MAD and D3(BJ) (142 atoms): 585 s on 16 vCPUs (Intel Xeon).", "searches for saddles and their ends with a learned potential, and not DFT, 3 runs (142 atoms): 13 to 266 s each on one shared H100.", "turning groups about their bonds, with no energies: 3 s on 4 vCPUs (Intel Xeon).", "relaxations with a learned potential, and not DFT, 2 runs (139 to 142 atoms): 14 to 32 s each on one shared H100.", "checks of the proposed structures with the learned potential PET-MAD and D3(BJ), 2 runs (142 atoms): 43 to 1,792 s each on 8 vCPUs (AMD EPYC).", "r²SCAN+rVV10 relaxation in our DFT code, with the learned potential PET-MAD choosing the steps, 10 runs (138 to 142 atoms): 49 to 333 s each on 16 vCPUs (AMD EPYC, Intel Xeon).", "r²SCAN+rVV10 single point in our DFT code, with a search for lower electronic states, 13 runs (138 to 142 atoms): 71 to 227 s each on 16 vCPUs (AMD EPYC, Intel Xeon, Intel Xeon Platinum 8488C).", "r²SCAN+rVV10 relaxation of a molecule in our DFT code, with the learned potential PET-MAD choosing the steps, 2 runs (3 to 4 atoms): 14 to 19 s each on 8 vCPUs (AMD EPYC, Intel Xeon).", "r²SCAN+rVV10 single point of a molecule in our DFT code, with a search for lower electronic states, 2 runs (3 to 4 atoms): 18 to 22 s each on 8 vCPUs (AMD EPYC).", "r²SCAN+rVV10 search for saddles and their ends in our DFT code, with the learned potential PET-MAD choosing the steps (142 atoms): 1,741 s on 16 vCPUs (Intel Xeon).", "search for the lowest product with the learned potential PET-MAD and D3(BJ) (142 atoms): 488 s on 16 vCPUs (AMD EPYC).", "rev-vdW-DF2 single point of a molecule in our DFT code, with a search for lower electronic states, 2 runs (3 to 4 atoms): 10 to 14 s each on 8 vCPUs (AMD EPYC).", "RPBE single point of a molecule in our DFT code, with a search for lower electronic states, 2 runs (3 to 4 atoms): 6 to 8 s each on 8 vCPUs (AMD EPYC).", "HSE06-D3(BJ) single point of a molecule in our DFT code, with a search for lower electronic states, 2 runs (3 to 4 atoms): 11 to 14 s each on 8 vCPUs (AMD EPYC).", "ωB97M-V single point of a molecule in our DFT code, with a search for lower electronic states, 2 runs (3 to 4 atoms): 31 to 44 s each on 8 vCPUs (AMD EPYC).", "rev-vdW-DF2 single point in our DFT code, with a search for lower electronic states (138 atoms): 287 s on 16 vCPUs (Intel Xeon).", "RPBE single point in our DFT code, with a search for lower electronic states (138 atoms): 46 s on 16 vCPUs (Intel Xeon).", "HSE06-D3(BJ) single point in our DFT code, with a search for lower electronic states (138 atoms): 18 s on one H100.", "ωB97M-V single point in our DFT code, with a search for lower electronic states (138 atoms): 41 s on one H100.", "rev-vdW-DF2 single points on 4 structures in our DFT code, with a search for lower electronic states (142 atoms): 321 s on 16 vCPUs (Intel Xeon).", "RPBE single points on 4 structures in our DFT code, with a search for lower electronic states (142 atoms): 180 s on 16 vCPUs (AMD EPYC).", "HSE06-D3(BJ) single points on 4 structures in our DFT code, with a search for lower electronic states (142 atoms): 67 s on one H100.", "ωB97M-V single points on 4 structures in our DFT code, with a search for lower electronic states (142 atoms): 146 s on one H100.", "r²SCAN+rVV10 force constants by finite differences in our DFT code, 5 runs (138 to 142 atoms): 744 to 1,611 s each on 16 vCPUs (AMD EPYC, Intel Xeon).", "r²SCAN+rVV10 force constants by finite differences in our DFT code, 2 runs (3 to 4 atoms): 44 to 48 s each on 8 vCPUs (AMD EPYC)."]}